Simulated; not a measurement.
{"formula": "MgMoB4", "space_group": "P6/mmm", "property": "Bader charges", "method": {"name": "r²SCAN, with Bader's analysis of the density", "program": "our DFT code", "known_error": "In our tests on over 100 crystals, our DFT code's and VASP's mean charges of an element differed by 0.01 e in the median, and by about 0.3 e at most, in perchlorates, where our DFT code's match a calculation with all the electrons."}, "notes": ["A Bader charge is not an oxidation state: in a salt it's usually smaller, and in an alloy it also counts how the atoms share the space.", "Our own script averages the atoms' charges, and gives any maximum of the density on a bond between two like atoms of a non-metal or metalloid to those atoms.", "Electrons between the atoms, as in an electride, count as an atom's unless the density has a maximum there."], "structure": {"cell": {"a": 3, "c": 6.97}, "sites": [["Mg", "1a", 0, 0, 0], ["Mo", "1b", 0, 0, 0.5], ["B", "4h", "1/3", "2/3", 0.2577]], "relaxed_in": "r²SCAN", "starting_structure": "a calculated one, made by putting other elements into a structure from the Materials Project or the Crystallography Open Database and relaxing it with the learned potential PET-OMat"}, "values": {"mean_charges_e": {"Mg": 1.67, "Mo": 1.09, "B": -0.69}, "mean_basin_volumes_Å3": {"Mg": 4.9, "Mo": 11.8, "B": 9.4}}, "ground_state": {"method": "r²SCAN", "program": "our DFT code", "energy_above_hull_meV_per_atom": 33, "magnetic_order": "none"}, "notes_on_the_results": {"notes": ["The remaining notes are on the crystal's structure and ground state.", "The crystal lies 33 meV per atom above another structure of this formula, one from OQMD in space group Immm."]}, "run_times": {"this_property": ["Our DFT code, r²SCAN single point with Bader charges (6 atoms, 2,023 k-points): 6 s on 4 vCPUs (AMD EPYC)."]}}